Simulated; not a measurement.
{"formula": "RbSnI2Br", "space_group": "P2_1/m", "property": "Mössbauer parameters", "of": {"nucleus": "119Sn"}, "method": {"name": "r²SCAN+rVV10", "program": "dft", "known_error": "In our tests its isomer shifts missed 27 measured ones by 0.12 mm/s on average, and its splittings were typically a quarter off, and too large for tin(II)."}, "notes": ["The parameters are for atoms at rest. Velocities are for the γ ray of 23.87 keV. The splitting has the sign of eQVzz, for the excited level's tabulated quadrupole moment Q of −132 mb (Stone, IAEA, INDC(NDS)-0833, 2021).", "The isomer shift is against CaSnO₃ or SnO₂, from the density at the nucleus by a straight line that is fitted to the measured shifts of 27 sites. How well it ranks similar crystals hasn't been tested.", "Spin–orbit coupling is left out, which can move the gradients at and beside Sn and I. In our tests it moved some heavy elements' by next to nothing, and Bi's in Bi₂Se₃ by over half.", "The remaining notes are on the crystal's structure and ground state.", "The gap of a halide in r²SCAN+rVV10 is typically 25 to 35% too narrow, by our tests."], "caution": "The crystal's structure or ground state is in some doubt; see the notes after the results.", "values": {"sites": {"Sn": {"isomer_shift_mm_per_s": 3.65, "quadrupole_splitting_mm_per_s": 0.81, "Vzz_1e21_V_per_m2": -9.77, "asymmetry": 0.1, "Vzz_axis": "at 32° to its shortest bond (to Br)"}}}, "structure": {"cell": {"a": 6.182, "b": 8.569, "c": 8.426, "beta": 107.37}, "sites": [["Rb", "2e", 0.1837, 0.25, 0.3251], ["Sn", "2e", 0.4669, 0.25, 0.9456], ["I", "4f", 0.3239, 0.5057, 0.6975], ["Br", "2e", 0.8816, 0.25, 0.9119]], "relaxed_in": "r²SCAN+rVV10", "starting_structure": "a calculated one, made by putting other elements into a structure from the Materials Project or the Crystallography Open Database and relaxing it with the learned potential PET-OMat"}, "ground_state": {"method": "r²SCAN+rVV10", "program": "dft", "energy_above_hull_meV_per_atom": 47, "magnetic_order": "none"}, "notes_on_the_results": {"notes": ["By Löwdin's projections, Sn's valence shell holds 1.89 s and 1.70 p electrons, of which the p orbital along the axis of Vzz holds 0.63 electrons, and the two across it 0.54 each on average. These counts move charge from anions to cations, so they compare only between sites with like neighbours, and to about 0.03 electron. In our tests an imbalance of under 0.2 electron followed the gradient poorly. In a few test crystals an s electron was worth about +3.6 mm/s of shift, and a p electron −0.4.", "The remaining notes are on the crystal's structure and ground state.", "The crystal's relaxation moved far from the starting structure."]}, "run_times": {"this_property": ["r²SCAN+rVV10 single point with electric field gradients (10 atoms, 108 k-points): 7 s on 16 vCPUs (AMD EPYC).", "r²SCAN+rVV10 single point (10 atoms, 108 k-points): 20 s on 16 vCPUs (Intel Xeon).", "Together these used 7.2 vCPU-minutes."]}}